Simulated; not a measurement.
{"material": "RuAl on SiGe(001)", "family": "metallic compounds on silicon and germanium", "design": {"semiconductor": "SiGe", "face": "(001)", "contact": "RuAl"}, "name": "RuAl on SiGe(001)", "semiconductor": "SiGe", "semiconductor_face": "(001)", "contact": "RuAl", "contact_structure": "CsCl type", "contact_space_group": "Pm-3m", "spin": "none, so any magnetic order is left out", "terminating_element": null, "segregated_element": null, "method": "Periodic cells of alternating semiconductor and contact, each with two interfaces and its own orientation of the contact, which takes the strain. The learned potential PET-MAD chose each cell's endings and arrangement. Our DFT code then relaxed all but the semiconductor's middle in r²SCAN (PAW, 480 eV). A barrier joins r²SCAN's Fermi level to the bulk's HSE06 band edges through the electrostatic potential in that middle, with spin–orbit coupling in the valence edge. It and the interface energy are means of the cell's two interfaces. The interface energy is against the bulk semiconductor and the strained contact, whose strain energy is the learned potential's, at the chemical potentials given, which are in the middle of any range that is left free, and against the pure element for any added atoms. That with no reservoir has each cell at the potentials that favour it least, of those that the two crystals allow. A relaxation has settled once its forces are under 0.12 eV/Å and the next step promises under 0.03 eV, or once they are under 0.35 eV/Å and two steps have gained under 0.03 eV.", "check_against_measurements": {"summary": "This method failed its comparison with measurements on such contacts. Against published barriers of 12 compound contacts on Si and Ge, half of them sputtered nitrides and most with one reading, it was 0.30 eV off (root mean square). The difference between two contacts was 0.36 eV off, which is worse than the 0.26 eV of predicting none, and had the right sign in only 7 of 18 pairs that differ by 0.2 eV or more. Three of the nitrides, including the worst miss, had an amorphous layer at the interface, which the calculation lacks, but it fails without them too. SiGe and interface energies are unchecked. So these values are this method's, and aren't known to be a real contact's.", "properties": {}}, "notes": ["every interface is clean and at 0 K; the search lets the outer 3 to 4 Å of each crystal mix, which for a reactive metal can take up most or all of the contact, as that may be only 11 Å thick", "the search is short and can miss the lowest arrangement, and the barriers have no image lowering or band bending", "the k-mesh is shifted to leave out the zone's centre, so states at a band's very edge aren't sampled; a negative barrier means that the Fermi level lies in the band, and its size is rough", "VASP supplied the band edges' small steps from the k-mesh to the true extrema, and the spin–orbit shift", "SiGe is an ordered crystal, which stands for the alloy with equal parts"], "caution": "Some of these results are doubtful; see the notes after them.", "electron_barrier_eV": 0.74, "hole_barrier_eV": 0.29, "hse06_band_gap_eV": 1.03, "interface_energy_J_per_m2": 0.43, "interface_energy_with_no_reservoir_J_per_m2": 1.23, "values_are": "means over the cells", "cells_without_a_result": 0, "barrier_standard_error_eV": 0.17, "barrier_standard_error_is": "from the difference between a cell's two interfaces", "chemical_potentials_against_the_elements_eV": {"Si": 0.01, "Ge": 0.01, "Ru": -0.71, "Al": -0.71}, "cells": [{"contact_face": "(100)", "contact_strains_percent": [-2.0, -2.0], "area_angstrom2": 76.9, "formula": "Al36Ge40Ru47Si45", "electron_barrier_eV": 0.78, "hole_barrier_eV": 0.25, "interface_energy_J_per_m2": 0.47, "rough_electron_barriers_at_the_semiconductors_upper_and_lower_faces_from_the_field_in_its_middle_eV": [1.12, 0.45], "depth_of_the_deepest_atom_whose_bonding_differs_from_the_bulks_angstrom": 5.4, "k_mesh": [4, 4, 1], "largest_force_eV_per_angstrom": 0.07, "relaxation_settled": true, "thickest_mixed_layer_angstrom": 1.8, "contact_atoms": 83, "contact_atoms_over_3.6_angstrom_from_the_semiconductors": 45, "structure_from_the_learned_potential": {"lattice_angstrom": [[3.921, 7.841, 0.0], [-7.841, 3.921, 0.0], [1.58, 3.61, 36.275]], "species": ["Ru", "Ru", "Ru", "Ru", "Ru", "Ru", "Ru", "Ru", "Ru", "Al", "Al", "Al", "Al", "Al", "Al", "Al", "Al", "Al", "Ru", "Ru", "Ru", "Ru", "Ru", "Ru", "Ru", "Ru", "Ru", "Si", "Si", "Si", "Si", "Si", "Ge", "Ge", "Ge", "Ge", "Ru", "Ge", "Ge", "Si", "Si", "Si", "Si", "Si", "Ge", "Ge", "Ge", "Ge", "Ge", "Si", "Si", "Si", "Si", "Si", "Ge", "Ge", "Ge", "Ge", "Ge", "Si", "Si", "Si", "Si", "Si", "Ge", "Ge", "Ge", "Ge", "Ge", "Si", "Si", "Si", "Si", "Si", "Ge", "Ge", "Ge", "Ge", "Ge", "Si", "Si", "Si", "Si", "Si", "Ge", "Ge", "Ge", "Ge", "Ge", "Si", "Si", "Si", "Si", "Si", "Ge", "Ge", "Ge", "Ge", "Ge", "Si", "Si", "Si", "Si", "Si", "Ru", "Ge", "Ge", "Ge", "Ge", "Si", "Si", "Si", "Si", "Si", "Ru", "Ru", "Ru", "Ru", "Ru", "Ru", "Ru", "Ru", "Ru", "Al", "Al", "Al", "Al", "Al", "Al", "Al", "Al", "Al", "Ru", "Ru", "Ru", "Ru", "Ru", "Ru", "Ru", "Ru", "Ru", "Al", "Al", "Al", "Al", "Al", "Al", "Al", "Al", "Al", "Ru", "Ru", "Ru", "Ru", "Ru", "Ru", "Ru", "Ru", "Ru", "Al", "Al", "Al", "Al", "Al", "Al", "Al", "Al", "Al"], "cartesian_positions_angstrom": [[0.563, 8.901, -16.031], [-0.753, 6.283, -16.034], [1.882, 4.967, -16.024], [0.57, 2.361, -16.015], [3.182, 7.587, -16.019], [-2.052, 3.673, -16.016], [-2.052, 10.207, -16.016], [-3.358, 7.586, -16.015], [-4.664, 4.979, -16.005], [1.216, 6.924, -14.597], [-0.083, 4.32, -14.581], [-1.388, 1.714, -14.559], [-4.014, 3.033, -14.555], [-6.622, 4.329, -14.547], [-1.409, 8.258, -14.556], [-3.996, 9.546, -14.538], [-5.308, 6.92, -14.529], [-2.726, 5.623, -14.534], [0.588, 8.915, -12.986], [-0.739, 6.265, -12.998], [1.896, 4.946, -12.945], [-2.055, 10.243, -12.914], [3.136, 7.588, -12.904], [0.542, 2.379, -12.892], [-2.025, 3.676, -12.868], [-3.349, 7.563, -12.861], [-4.681, 4.976, -12.823], [1.188, 6.95, -11.804], [-3.959, 2.987, -11.742], [-6.773, 4.375, -11.747], [-0.043, 4.319, -11.723], [-5.345, 6.92, -11.596], [-1.336, 8.222, -11.627], [-4.026, 9.511, -11.502], [-2.66, 5.612, -11.477], [-1.428, 1.719, -11.39], [-5.455, 3.704, -10.064], [0.223, 5.844, -9.883], [-0.616, 9.254, -9.521], [-5.061, 6.04, -9.304], [-3.173, 9.977, -9.252], [-2.618, 5.862, -9.043], [-2.168, 1.807, -9.033], [2.358, 5.868, -8.732], [-2.061, 7.882, -7.786], [-2.044, 3.878, -7.737], [-5.804, 7.701, -7.613], [-5.879, 4.051, -7.672], [1.982, 7.842, -7.487], [-0.085, 7.839, -6.266], [-3.936, 3.905, -6.249], [-3.901, 7.841, -6.203], [0.048, 0.036, -6.219], [-0.025, 3.902, -6.329], [-3.921, 1.96, -4.852], [-3.921, 5.881, -4.852], [-3.921, 9.802, -4.852], [0.0, 1.96, -4.852], [0.0, 5.881, -4.852], [1.96, 5.881, -3.465], [-1.96, 1.96, -3.465], [-1.96, 5.881, -3.465], [-1.96, 9.802, -3.465], [-5.881, 5.881, -3.465], [1.96, 7.841, -2.079], [-1.96, 3.921, -2.079], [-1.96, 7.841, -2.079], [-5.881, 3.921, -2.079], [1.96, 3.921, -2.079], [-3.921, 7.841, -0.693], [0.0, 0.0, -0.693], [0.0, 3.921, -0.693], [0.0, 7.841, -0.693], [-3.921, 3.921, -0.693], [-3.921, 9.802, 0.693], [0.0, 1.96, 0.693], [0.0, 5.881, 0.693], [-3.921, 1.96, 0.693], [-3.921, 5.881, 0.693], [-1.96, 5.881, 2.079], [-1.96, 9.802, 2.079], [-5.881, 5.881, 2.079], [1.96, 5.881, 2.079], [-1.96, 1.96, 2.079], [-1.96, 7.841, 3.465], [-5.881, 3.921, 3.465], [1.96, 3.921, 3.465], [1.96, 7.841, 3.465], [-1.96, 3.921, 3.465], [0.0, 3.921, 4.852], [0.0, 7.841, 4.852], [-3.921, 3.921, 4.852], [-3.921, 7.841, 4.852], [0.0, 0.0, 4.852], [0.113, 5.977, 6.362], [-3.836, 1.927, 6.241], [-3.982, 5.889, 6.22], [-4.018, 9.834, 6.398], [-0.082, 1.906, 6.144], [2.015, 9.007, 7.537], [1.696, 4.152, 8.24], [-2.02, 6.71, 7.329], [-1.852, 9.103, 7.465], [-6.028, 5.893, 7.516], [1.935, 6.515, 8.136], [-1.233, 2.59, 9.527], [-3.788, 3.982, 9.599], [-3.821, 10.566, 9.629], [-2.412, 6.609, 9.675], [1.464, 7.972, 9.923], [0.265, 5.461, 9.819], [-4.865, 7.884, 10.047], [-1.197, 9.245, 9.788], [-6.296, 5.299, 9.817], [-3.148, 2.042, 11.089], [-1.724, 4.624, 10.956], [-5.756, 3.352, 11.04], [-4.361, 5.914, 11.135], [-0.456, 0.791, 11.12], [0.838, 3.374, 10.9], [-3.041, 8.597, 11.158], [-0.487, 7.298, 11.115], [2.153, 5.999, 11.135], [-3.727, 3.997, 12.704], [-1.123, 2.718, 12.668], [-2.416, 6.603, 12.719], [-1.11, 9.257, 12.757], [-6.346, 5.332, 12.708], [-3.726, 10.562, 12.727], [1.495, 7.95, 12.73], [0.173, 5.308, 12.685], [-5.053, 7.921, 12.726], [-1.768, 4.659, 14.172], [-3.074, 2.06, 14.194], [-4.386, 5.966, 14.188], [-5.694, 3.368, 14.194], [-3.078, 8.585, 14.197], [-0.465, 0.757, 14.19], [0.831, 3.36, 14.16], [-0.464, 7.273, 14.191], [2.143, 5.972, 14.181], [1.495, 7.932, 15.708], [-3.74, 10.548, 15.705], [-1.12, 9.239, 15.709], [0.188, 5.318, 15.705], [-5.046, 7.932, 15.702], [-2.428, 6.623, 15.706], [-1.119, 2.707, 15.711], [-6.349, 5.327, 15.708], [-3.732, 4.016, 15.711], [2.145, 5.972, 17.222], [-3.083, 8.586, 17.223], [-0.468, 7.279, 17.221], [0.839, 3.361, 17.217], [-4.388, 5.975, 17.222], [-1.773, 4.667, 17.218], [-0.467, 0.745, 17.223], [-5.696, 3.36, 17.219], [-3.082, 2.052, 17.222], [1.492, 7.933, 18.735], [-3.734, 10.544, 18.732], [-1.128, 9.239, 18.732], [0.186, 5.32, 18.738], [-5.042, 7.933, 18.734], [-2.432, 6.63, 18.734], [-1.122, 2.704, 18.735], [-6.346, 5.32, 18.733], [-3.739, 4.016, 18.732]]}, "structure_relaxed_in_r2scan": {"lattice_angstrom": [[3.921, 7.841, 0.0], [-7.841, 3.921, 0.0], [1.707, 3.457, 36.395]], "species": ["Ru", "Ru", "Ru", "Ru", "Ru", "Ru", "Ru", "Ru", "Ru", "Al", "Al", "Al", "Al", "Al", "Al", "Al", "Al", "Al", "Ru", "Ru", "Ru", "Ru", "Ru", "Ru", "Ru", "Ru", "Ru", "Si", "Si", "Si", "Si", "Si", "Ge", "Ge", "Ge", "Ge", "Ru", "Ge", "Ge", "Si", "Si", "Si", "Si", "Si", "Ge", "Ge", "Ge", "Ge", "Ge", "Si", "Si", "Si", "Si", "Si", "Ge", "Ge", "Ge", "Ge", "Ge", "Si", "Si", "Si", "Si", "Si", "Ge", "Ge", "Ge", "Ge", "Ge", "Si", "Si", "Si", "Si", "Si", "Ge", "Ge", "Ge", "Ge", "Ge", "Si", "Si", "Si", "Si", "Si", "Ge", "Ge", "Ge", "Ge", "Ge", "Si", "Si", "Si", "Si", "Si", "Ge", "Ge", "Ge", "Ge", "Ge", "Si", "Si", "Si", "Si", "Si", "Ru", "Ge", "Ge", "Ge", "Ge", "Si", "Si", "Si", "Si", "Si", "Ru", "Ru", "Ru", "Ru", "Ru", "Ru", "Ru", "Ru", "Ru", "Al", "Al", "Al", "Al", "Al", "Al", "Al", "Al", "Al", "Ru", "Ru", "Ru", "Ru", "Ru", "Ru", "Ru", "Ru", "Ru", "Al", "Al", "Al", "Al", "Al", "Al", "Al", "Al", "Al", "Ru", "Ru", "Ru", "Ru", "Ru", "Ru", "Ru", "Ru", "Ru", "Al", "Al", "Al", "Al", "Al", "Al", "Al", "Al", "Al"], "cartesian_positions_angstrom": [[0.405, 9.14, -16.135], [-0.915, 6.517, -16.132], [1.73, 5.198, -16.095], [0.413, 2.601, -16.1], [3.026, 7.824, -16.113], [-2.206, 3.917, -16.113], [-2.217, 10.449, -16.113], [-3.524, 7.821, -16.103], [-4.829, 5.227, -16.098], [1.057, 7.155, -14.665], [-0.232, 4.553, -14.633], [-1.542, 1.959, -14.637], [-4.172, 3.281, -14.638], [-6.773, 4.582, -14.601], [-1.575, 8.501, -14.638], [-4.163, 9.776, -14.591], [-5.478, 7.164, -14.55], [-2.902, 5.858, -14.601], [0.424, 9.164, -13.084], [-0.92, 6.512, -13.113], [1.705, 5.203, -12.908], [-2.189, 10.487, -13.024], [2.994, 7.855, -13.008], [0.377, 2.605, -12.899], [-2.19, 3.901, -12.951], [-3.513, 7.799, -12.891], [-4.819, 5.203, -12.861], [0.999, 7.257, -11.908], [-4.095, 3.194, -11.815], [-6.912, 4.588, -11.762], [-0.281, 4.565, -11.808], [-5.505, 7.138, -11.616], [-1.473, 8.463, -11.673], [-4.156, 9.799, -11.654], [-2.767, 5.846, -11.518], [-1.626, 1.913, -11.45], [-5.534, 3.912, -10.092], [0.674, 5.868, -10.084], [-1.038, 9.294, -9.396], [-5.209, 6.224, -9.365], [-3.393, 10.35, -9.518], [-2.833, 5.87, -9.087], [-2.483, 1.852, -9.107], [2.423, 5.857, -8.526], [-1.956, 7.719, -7.706], [-2.108, 3.896, -7.823], [-5.824, 7.67, -7.499], [-5.887, 4.196, -7.662], [1.934, 7.934, -7.524], [-0.044, 7.812, -6.214], [-3.937, 3.905, -6.255], [-3.86, 7.836, -6.197], [0.009, 0.06, -6.242], [-0.09, 3.909, -6.325], [-3.921, 1.96, -4.852], [-3.921, 5.881, -4.852], [-3.921, 9.802, -4.852], [0.0, 1.96, -4.852], [0.0, 5.881, -4.852], [1.96, 5.881, -3.465], [-1.96, 1.96, -3.465], [-1.96, 5.881, -3.465], [-1.96, 9.802, -3.465], [-5.881, 5.881, -3.465], [1.96, 7.841, -2.079], [-1.96, 3.921, -2.079], [-1.96, 7.841, -2.079], [-5.881, 3.921, -2.079], [1.96, 3.921, -2.079], [-3.921, 7.841, -0.693], [0.0, 0.0, -0.693], [0.0, 3.921, -0.693], [0.0, 7.841, -0.693], [-3.921, 3.921, -0.693], [-3.921, 9.802, 0.693], [0.0, 1.96, 0.693], [0.0, 5.881, 0.693], [-3.921, 1.96, 0.693], [-3.921, 5.881, 0.693], [-1.96, 5.881, 2.079], [-1.96, 9.802, 2.079], [-5.881, 5.881, 2.079], [1.96, 5.881, 2.079], [-1.96, 1.96, 2.079], [-1.96, 7.841, 3.465], [-5.881, 3.921, 3.465], [1.96, 3.921, 3.465], [1.96, 7.841, 3.465], [-1.96, 3.921, 3.465], [0.0, 3.921, 4.852], [0.0, 7.841, 4.852], [-3.921, 3.921, 4.852], [-3.921, 7.841, 4.852], [0.0, 0.0, 4.852], [0.09, 5.986, 6.372], [-3.808, 1.954, 6.223], [-3.96, 5.872, 6.219], [-3.937, 9.815, 6.395], [-0.085, 1.916, 6.142], [2.013, 9.082, 7.538], [2.153, 4.334, 7.807], [-2.017, 6.722, 7.312], [-1.81, 9.096, 7.427], [-6.013, 5.993, 7.473], [1.925, 6.598, 8.137], [-1.243, 2.664, 9.518], [-3.822, 4.083, 9.531], [-3.853, 10.678, 9.636], [-2.453, 6.704, 9.652], [1.41, 8.068, 9.896], [0.29, 5.504, 9.763], [-4.991, 7.971, 9.938], [-1.232, 9.322, 9.75], [-6.32, 5.442, 9.779], [-3.188, 2.13, 11.064], [-1.761, 4.7, 10.876], [-5.774, 3.458, 10.982], [-4.391, 6.032, 11.111], [-0.499, 0.876, 11.102], [0.794, 3.453, 10.988], [-3.105, 8.674, 11.093], [-0.519, 7.368, 11.09], [2.124, 6.079, 11.112], [-3.76, 4.092, 12.644], [-1.176, 2.806, 12.639], [-2.447, 6.689, 12.672], [-1.165, 9.341, 12.688], [-6.374, 5.412, 12.667], [-3.748, 10.647, 12.678], [1.457, 8.04, 12.684], [0.13, 5.394, 12.645], [-5.094, 8.003, 12.678], [-1.806, 4.745, 14.168], [-3.119, 2.146, 14.182], [-4.418, 6.054, 14.184], [-5.725, 3.452, 14.184], [-3.121, 8.667, 14.187], [-0.498, 0.839, 14.184], [0.79, 3.444, 14.167], [-0.501, 7.362, 14.186], [2.108, 6.056, 14.166], [1.463, 8.017, 15.722], [-3.775, 10.631, 15.719], [-1.159, 9.324, 15.724], [0.156, 5.406, 15.719], [-5.084, 8.02, 15.722], [-2.461, 6.712, 15.725], [-1.158, 2.787, 15.726], [-6.384, 5.41, 15.725], [-3.769, 4.101, 15.73], [2.111, 6.059, 17.236], [-3.12, 8.673, 17.24], [-0.499, 7.364, 17.233], [0.801, 3.444, 17.23], [-4.424, 6.06, 17.238], [-1.807, 4.751, 17.227], [-0.5, 0.828, 17.242], [-5.734, 3.446, 17.234], [-3.117, 2.137, 17.23], [1.464, 8.02, 18.742], [-3.771, 10.629, 18.739], [-1.162, 9.323, 18.734], [0.154, 5.405, 18.743], [-5.078, 8.02, 18.739], [-2.465, 6.716, 18.74], [-1.156, 2.784, 18.744], [-6.38, 5.405, 18.742], [-3.773, 4.102, 18.738]]}}, {"contact_face": "(100)", "contact_strains_percent": [3.9, 3.9], "area_angstrom2": 76.9, "formula": "Al32Ge40Ru42Si45", "electron_barrier_eV": 0.7, "hole_barrier_eV": 0.34, "interface_energy_J_per_m2": 0.4, "depth_of_the_deepest_atom_whose_bonding_differs_from_the_bulks_angstrom": 5.6, "k_mesh": [4, 4, 1], "largest_force_eV_per_angstrom": 0.053, "relaxation_settled": true, "thickest_mixed_layer_angstrom": 1.7, "contact_atoms": 74, "contact_atoms_over_3.6_angstrom_from_the_semiconductors": 40, "structure_from_the_learned_potential": {"lattice_angstrom": [[3.921, 7.841, 0.0], [-7.841, 3.921, 0.0], [1.324, -6.569, 35.845]], "species": ["Ru", "Ru", "Ru", "Ru", "Ru", "Ru", "Ru", "Ru", "Al", "Al", "Al", "Al", "Al", "Al", "Al", "Al", "Ru", "Ru", "Ru", "Ru", "Ru", "Ru", "Ru", "Ru", "Si", "Si", "Si", "Si", "Si", "Si", "Ge", "Ge", "Ru", "Ge", "Ge", "Ge", "Si", "Si", "Si", "Si", "Si", "Ge", "Ge", "Ge", "Ge", "Ge", "Si", "Si", "Si", "Si", "Si", "Ge", "Ge", "Ge", "Ge", "Ge", "Si", "Si", "Si", "Si", "Si", "Ge", "Ge", "Ge", "Ge", "Ge", "Si", "Si", "Si", "Si", "Si", "Ge", "Ge", "Ge", "Ge", "Ge", "Si", "Si", "Si", "Si", "Si", "Ge", "Ge", "Ge", "Ge", "Ge", "Si", "Si", "Si", "Si", "Si", "Ge", "Ge", "Ge", "Ge", "Ge", "Ge", "Si", "Ge", "Si", "Si", "Si", "Ru", "Ge", "Ge", "Ge", "Si", "Si", "Si", "Si", "Si", "Ru", "Ru", "Ru", "Ru", "Ru", "Ru", "Ru", "Ru", "Al", "Al", "Al", "Al", "Al", "Al", "Al", "Al", "Ru", "Ru", "Ru", "Ru", "Ru", "Ru", "Ru", "Ru", "Al", "Al", "Al", "Al", "Al", "Al", "Al", "Al", "Ru", "Ru", "Ru", "Ru", "Ru", "Ru", "Ru", "Ru", "Al", "Al", "Al", "Al", "Al", "Al", "Al", "Al"], "cartesian_positions_angstrom": [[-5.998, 5.577, -15.847], [0.859, 4.613, -15.836], [-2.079, 3.625, -15.835], [-1.107, 0.683, -15.836], [-5.025, 2.639, -15.822], [-0.124, 7.55, -15.816], [-4.041, 9.5, -15.81], [-3.058, 6.572, -15.809], [-0.106, 2.624, -14.536], [-5.02, 7.531, -14.503], [-6.986, 3.613, -14.501], [-4.039, 4.606, -14.499], [1.846, 6.587, -14.486], [-1.114, 5.611, -14.48], [-3.078, 1.666, -14.474], [-2.084, 8.529, -14.447], [0.863, 4.64, -12.87], [-2.059, 3.605, -12.853], [-5.98, 5.535, -12.853], [-5.0, 2.644, -12.784], [-1.134, 0.679, -12.806], [-0.072, 7.577, -12.754], [-4.111, 9.514, -12.737], [-3.1, 6.545, -12.713], [-0.087, 2.743, -11.866], [-7.09, 3.604, -11.791], [-5.122, 7.525, -11.784], [-3.942, 4.485, -11.76], [1.741, 6.572, -11.627], [-3.003, 1.722, -11.572], [-1.969, 8.514, -11.524], [-1.059, 5.541, -11.504], [-5.615, 4.063, -10.136], [-4.355, 9.13, -10.096], [-3.735, 6.204, -9.98], [0.054, 1.61, -9.878], [-2.078, 9.696, -9.344], [-2.204, 1.831, -9.168], [1.334, 5.988, -9.064], [-1.331, 5.845, -9.048], [-5.802, 5.961, -8.638], [-1.933, 3.854, -7.768], [-1.851, 7.879, -7.708], [1.848, 7.836, -7.639], [1.902, 4.12, -7.547], [-5.838, 3.86, -7.546], [-0.023, 7.862, -6.193], [-3.847, 3.915, -6.26], [-3.866, 7.863, -6.287], [-0.045, -0.014, -6.285], [-0.064, 3.899, -6.226], [-3.921, 1.96, -4.852], [-3.921, 5.881, -4.852], [-3.921, 9.802, -4.852], [0.0, 1.96, -4.852], [0.0, 5.881, -4.852], [1.96, 5.881, -3.465], [-1.96, 1.96, -3.465], [-1.96, 5.881, -3.465], [-1.96, 9.802, -3.465], [-5.881, 5.881, -3.465], [1.96, 7.841, -2.079], [-1.96, 3.921, -2.079], [-1.96, 7.841, -2.079], [-5.881, 3.921, -2.079], [1.96, 3.921, -2.079], [-3.921, 7.841, -0.693], [0.0, 0.0, -0.693], [0.0, 3.921, -0.693], [0.0, 7.841, -0.693], [-3.921, 3.921, -0.693], [-3.921, 9.802, 0.693], [0.0, 1.96, 0.693], [0.0, 5.881, 0.693], [-3.921, 1.96, 0.693], [-3.921, 5.881, 0.693], [-1.96, 5.881, 2.079], [-1.96, 9.802, 2.079], [-5.881, 5.881, 2.079], [1.96, 5.881, 2.079], [-1.96, 1.96, 2.079], [-1.96, 7.841, 3.465], [-5.881, 3.921, 3.465], [1.96, 3.921, 3.465], [1.96, 7.841, 3.465], [-1.96, 3.921, 3.465], [0.0, 3.921, 4.852], [0.0, 7.841, 4.852], [-3.921, 3.921, 4.852], [-3.921, 7.841, 4.852], [0.0, 0.0, 4.852], [0.003, 5.863, 6.19], [-3.984, 1.941, 6.188], [-3.931, 5.924, 6.276], [-3.854, 9.704, 6.38], [0.046, 2.018, 6.288], [-1.891, 2.212, 7.783], [-1.915, 6.222, 7.562], [-6.376, 3.749, 8.382], [-2.033, 8.654, 7.926], [1.9, 5.24, 7.496], [-5.847, 6.707, 7.604], [-4.203, 2.34, 8.568], [-0.774, 1.922, 9.952], [1.298, 5.855, 9.811], [-1.77, 5.013, 9.772], [-7.714, 2.882, 10.168], [-3.656, 0.835, 10.152], [-4.605, 4.052, 10.156], [-5.668, 6.823, 10.008], [-2.744, 7.899, 10.085], [-6.627, 4.891, 11.16], [-1.733, -0.038, 11.236], [-5.638, 1.991, 11.198], [-2.744, 2.955, 11.155], [0.221, 3.933, 11.075], [-0.746, 6.858, 11.185], [-3.701, 5.954, 11.181], [-4.674, 8.785, 11.212], [-0.765, 1.983, 12.822], [-7.596, 2.923, 12.869], [1.189, 5.86, 12.824], [-4.671, 3.925, 12.854], [-3.708, 0.997, 12.853], [-1.739, 4.88, 12.807], [-5.686, 6.858, 12.829], [-2.683, 7.868, 12.844], [-6.643, 4.903, 14.183], [-1.737, -0.001, 14.188], [-2.715, 2.943, 14.188], [0.218, 3.919, 14.175], [-5.651, 1.965, 14.209], [-3.695, 5.889, 14.177], [-0.756, 6.853, 14.186], [-4.68, 8.813, 14.194], [-1.742, 4.901, 15.658], [-0.759, 1.956, 15.664], [-5.66, 6.856, 15.662], [-4.675, 3.933, 15.668], [-3.69, 0.975, 15.668], [1.205, 5.882, 15.66], [-7.625, 2.944, 15.672], [-2.717, 7.837, 15.665], [-2.717, 2.938, 17.104], [-1.738, -0.001, 17.112], [-6.64, 4.9, 17.105], [-5.658, 1.961, 17.099], [-0.756, 6.857, 17.096], [0.222, 3.918, 17.096], [-4.679, 8.819, 17.098], [-3.699, 5.88, 17.102], [-1.738, 4.892, 18.531], [-0.757, 1.961, 18.543], [-5.664, 6.861, 18.536], [-4.678, 3.92, 18.536], [-3.698, 0.979, 18.533], [1.206, 5.875, 18.532], [-7.619, 2.942, 18.539], [-2.716, 7.841, 18.524]]}, "structure_relaxed_in_r2scan": {"lattice_angstrom": [[3.921, 7.841, 0.0], [-7.841, 3.921, 0.0], [1.352, -6.545, 35.777]], "species": ["Ru", "Ru", "Ru", "Ru", "Ru", "Ru", "Ru", "Ru", "Al", "Al", "Al", "Al", "Al", "Al", "Al", "Al", "Ru", "Ru", "Ru", "Ru", "Ru", "Ru", "Ru", "Ru", "Si", "Si", "Si", "Si", "Si", "Si", "Ge", "Ge", "Ru", "Ge", "Ge", "Ge", "Si", "Si", "Si", "Si", "Si", "Ge", "Ge", "Ge", "Ge", "Ge", "Si", "Si", "Si", "Si", "Si", "Ge", "Ge", "Ge", "Ge", "Ge", "Si", "Si", "Si", "Si", "Si", "Ge", "Ge", "Ge", "Ge", "Ge", "Si", "Si", "Si", "Si", "Si", "Ge", "Ge", "Ge", "Ge", "Ge", "Si", "Si", "Si", "Si", "Si", "Ge", "Ge", "Ge", "Ge", "Ge", "Si", "Si", "Si", "Si", "Si", "Ge", "Ge", "Ge", "Ge", "Ge", "Ge", "Si", "Ge", "Si", "Si", "Si", "Ru", "Ge", "Ge", "Ge", "Si", "Si", "Si", "Si", "Si", "Ru", "Ru", "Ru", "Ru", "Ru", "Ru", "Ru", "Ru", "Al", "Al", "Al", "Al", "Al", "Al", "Al", "Al", "Ru", "Ru", "Ru", "Ru", "Ru", "Ru", "Ru", "Ru", "Al", "Al", "Al", "Al", "Al", "Al", "Al", "Al", "Ru", "Ru", "Ru", "Ru", "Ru", "Ru", "Ru", "Ru", "Al", "Al", "Al", "Al", "Al", "Al", "Al", "Al"], "cartesian_positions_angstrom": [[-6.028, 5.565, -15.816], [0.824, 4.601, -15.803], [-2.106, 3.613, -15.804], [-1.141, 0.674, -15.812], [-5.054, 2.633, -15.78], [-0.151, 7.539, -15.788], [-4.072, 9.491, -15.769], [-3.088, 6.558, -15.776], [-0.134, 2.615, -14.518], [-5.051, 7.522, -14.488], [-7.016, 3.602, -14.489], [-4.063, 4.597, -14.477], [1.811, 6.564, -14.47], [-1.144, 5.601, -14.469], [-3.12, 1.66, -14.454], [-2.112, 8.518, -14.441], [0.819, 4.629, -12.842], [-2.086, 3.594, -12.822], [-6.007, 5.518, -12.849], [-5.034, 2.654, -12.754], [-1.171, 0.663, -12.823], [-0.112, 7.568, -12.742], [-4.142, 9.505, -12.718], [-3.14, 6.539, -12.711], [-0.114, 2.702, -11.832], [-7.15, 3.62, -11.771], [-5.18, 7.501, -11.777], [-3.954, 4.491, -11.714], [1.705, 6.569, -11.624], [-3.026, 1.711, -11.562], [-1.993, 8.511, -11.504], [-1.102, 5.538, -11.488], [-5.662, 4.096, -10.136], [-4.327, 9.173, -10.118], [-3.783, 6.286, -9.961], [-0.014, 1.694, -9.794], [-2.06, 9.714, -9.338], [-2.286, 1.831, -9.163], [1.318, 5.94, -9.071], [-1.255, 5.851, -9.049], [-5.876, 5.966, -8.599], [-1.931, 3.869, -7.785], [-1.824, 7.876, -7.719], [1.86, 7.811, -7.651], [1.924, 4.119, -7.507], [-5.816, 3.856, -7.524], [0.002, 7.857, -6.19], [-3.827, 3.925, -6.25], [-3.838, 7.86, -6.282], [-0.037, -0.013, -6.289], [-0.064, 3.892, -6.221], [-3.921, 1.96, -4.852], [-3.921, 5.881, -4.852], [-3.921, 9.802, -4.852], [0.0, 1.96, -4.852], [0.0, 5.881, -4.852], [1.96, 5.881, -3.465], [-1.96, 1.96, -3.465], [-1.96, 5.881, -3.465], [-1.96, 9.802, -3.465], [-5.881, 5.881, -3.465], [1.96, 7.841, -2.079], [-1.96, 3.921, -2.079], [-1.96, 7.841, -2.079], [-5.881, 3.921, -2.079], [1.96, 3.921, -2.079], [-3.921, 7.841, -0.693], [0.0, 0.0, -0.693], [0.0, 3.921, -0.693], [0.0, 7.841, -0.693], [-3.921, 3.921, -0.693], [-3.921, 9.802, 0.693], [0.0, 1.96, 0.693], [0.0, 5.881, 0.693], [-3.921, 1.96, 0.693], [-3.921, 5.881, 0.693], [-1.96, 5.881, 2.079], [-1.96, 9.802, 2.079], [-5.881, 5.881, 2.079], [1.96, 5.881, 2.079], [-1.96, 1.96, 2.079], [-1.96, 7.841, 3.465], [-5.881, 3.921, 3.465], [1.96, 3.921, 3.465], [1.96, 7.841, 3.465], [-1.96, 3.921, 3.465], [0.0, 3.921, 4.852], [0.0, 7.841, 4.852], [-3.921, 3.921, 4.852], [-3.921, 7.841, 4.852], [0.0, 0.0, 4.852], [-0.006, 5.863, 6.177], [-3.979, 1.934, 6.197], [-3.951, 5.92, 6.284], [-3.867, 9.696, 6.384], [0.066, 2.031, 6.285], [-1.868, 2.278, 7.824], [-1.919, 6.205, 7.537], [-6.364, 3.703, 8.453], [-2.024, 8.639, 7.865], [1.873, 5.278, 7.497], [-5.841, 6.773, 7.605], [-4.196, 2.376, 8.56], [-0.762, 1.916, 9.968], [1.281, 5.866, 9.799], [-1.741, 5.031, 9.741], [-7.742, 2.897, 10.207], [-3.65, 0.849, 10.132], [-4.602, 4.101, 10.161], [-5.669, 6.836, 9.985], [-2.719, 7.912, 10.068], [-6.624, 4.91, 11.168], [-1.752, -0.023, 11.237], [-5.638, 2.03, 11.171], [-2.752, 2.99, 11.14], [0.215, 3.95, 11.074], [-0.751, 6.883, 11.168], [-3.684, 5.975, 11.162], [-4.676, 8.788, 11.191], [-0.761, 1.998, 12.832], [-7.603, 2.938, 12.876], [1.185, 5.867, 12.827], [-4.672, 3.933, 12.851], [-3.718, 1.008, 12.847], [-1.733, 4.892, 12.805], [-5.692, 6.874, 12.824], [-2.689, 7.882, 12.838], [-6.642, 4.914, 14.168], [-1.74, 0.008, 14.17], [-2.715, 2.954, 14.159], [0.218, 3.935, 14.172], [-5.659, 1.977, 14.184], [-3.699, 5.903, 14.154], [-0.762, 6.863, 14.167], [-4.683, 8.824, 14.18], [-1.748, 4.915, 15.633], [-0.762, 1.964, 15.639], [-5.657, 6.866, 15.636], [-4.674, 3.946, 15.641], [-3.687, 0.986, 15.638], [1.201, 5.896, 15.638], [-7.633, 2.96, 15.652], [-2.723, 7.84, 15.637], [-2.718, 2.95, 17.069], [-1.744, 0.015, 17.093], [-6.642, 4.917, 17.084], [-5.657, 1.967, 17.057], [-0.757, 6.876, 17.072], [0.219, 3.926, 17.068], [-4.682, 8.83, 17.069], [-3.703, 5.89, 17.082], [-1.735, 4.9, 18.5], [-0.762, 1.977, 18.518], [-5.671, 6.878, 18.512], [-4.68, 3.92, 18.506], [-3.702, 1.0, 18.508], [1.204, 5.882, 18.506], [-7.619, 2.953, 18.508], [-2.718, 7.856, 18.496]]}}], "notes_on_the_results": {"notes": ["at hole barriers under 0.13 eV the Fermi level is inside r²SCAN's own valence band, whose holes may hold the barrier up", "in all of its cells the two crystals have mixed, so the interface isn't abrupt: the barrier there is that of the mixed layer found, and not of the contact's own crystal and face, and the interface energy includes the heat of that reaction, as far as this thin cell and short search let it go", "the search could add or remove atoms at the chemical potentials given, as if from a reservoir, and the interface energy includes what that gained; had the two crystals been their only source, with pure elements left over, the same cells would give 1.23 J/m², or less if those elements reacted in turn"]}, "run_times": ["structure search with the learned potential PET-MAD, 3 runs (159 to 173 atoms): 492 to 848 s each on 16 vCPUs (AMD EPYC, Intel Xeon).", "r²SCAN relaxation in our DFT code, 2 runs (159 to 168 atoms): 502 to 603 s each on 16 vCPUs (AMD EPYC, Intel Xeon).", "r²SCAN single point in our DFT code (168 atoms): 856 s on 16 vCPUs (AMD EPYC).", "r²SCAN single point in our DFT code (159 atoms): 182 s on 16 vCPUs (AMD EPYC)."]}